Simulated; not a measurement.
{"formula": "Ca3Ga2O6", "space_group": "I4/mmm", "property": "refractive index and optical absorption", "method": {"name": "r²SCAN by independent particles, moved to HSE06's gap, without excitons, local fields, phonons or spin–orbit coupling", "program": "dft", "known_error": "In our tests on 54 crystals with direct gaps over 1.2 eV, it missed the refractive index measured below the gap by 3% on average, while Abbe numbers were about a quarter too high, and absorption near the edge was often only half the measured."}, "notes": ["The onsets share the error of HSE06's gap. In our tests on 31 oxides and halides of Zn, Cd, Ga, In, Ge, Sn or Sb, HSE06's gap was nearly always narrower than the measured one, by 0.55 eV on average.", "The remaining notes are on the crystal's structure and ground state.", "The gap in r²SCAN is typically 20 to 30% too narrow, by our tests."], "structure": {"cell": {"a": 3.766, "c": 18.958}, "sites": [["Ca", "2a", 0, 0, 0], ["Ca", "4e", 0, 0, 0.1821], ["Ga", "4e", 0, 0, 0.3977], ["O", "4e", 0, 0, 0.2999], ["O", "8g", 0, 0.5, 0.0818]], "relaxed_in": "r²SCAN", "starting_structure": "a calculated one from the Open Quantum Materials Database"}, "values": {"refractive_index_at_long_wavelengths": 1.87, "electronic_permittivity": 3.48, "refractive_index_at_589_nm": 1.9, "refractive_index_at_589_nm_by_polarisation": {"across c": 1.91, "along c": 1.89}, "birefringence_at_long_wavelengths": 0.018, "birefringence_at_589_nm": 0.023, "abbe_number": 36, "onset_of_direct_absorption_at_1_per_μm_eV": 4.18, "onset_above_band_gap_eV": 0.88, "onset_of_direct_absorption_at_10_per_μm_eV": 6.02, "direct_absorption_at_589_nm_per_μm": 0, "efficiency_of_an_ideal_solar_cell_0.5_μm_thick_by_direct_absorption_percent": 0.0}, "ground_state": {"method": "r²SCAN", "program": "dft", "energy_above_hull_meV_per_atom": 68, "magnetic_order": "none"}, "notes_on_the_results": {"notes": ["Every transition is moved up by 1.03 eV, which makes the least direct gap 4.17 eV, as in HSE06. The band gap in HSE06 is 3.30 eV, and without phonons nothing is absorbed between the two.", "The transition across r²SCAN's least direct gap, at Γ, is allowed: its Kane energy 2|p|²/m is 3.48 eV, as a mean over polarisations (5.2 across c and 0.00 along c). That is summed over the 2 transitions within about 0.03 eV of the lowest.", "Some polarisation reaches 1 per μm at 4.17 eV, and at 4.48 eV all of them do, a spread of 0.31 eV. By axis, it is first reached at 4.17 eV across c and 4.48 eV along c.", "Up to 11 eV, the mean ε₂, smoothed, has peaks of 0.71 at 4.7 eV and 5.5 at 8.8 eV."]}, "run_times": {"this_property": ["HSE06 single point with band energies (11 atoms, 72 k-points, bands at 1 k-point): 9 s on 16 vCPUs (AMD EPYC).", "r²SCAN single point with independent-particle optics, 2 runs (11 atoms, 128 k-points): 9 s (1 k-point for the optics, 33 empty bands) and 98 s (46 empty bands) on 4 vCPUs (AMD EPYC).", "Together these used 9.5 vCPU-minutes."]}}